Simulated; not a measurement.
{"formula": "Ca4Bi2O", "space_group": "I4/mmm", "property": "Bader charges", "method": {"name": "r²SCAN+rVV10, with Bader's analysis of the density", "program": "our DFT code", "known_error": "In our tests on over 100 crystals, our DFT code's and VASP's mean charges of an element differed by 0.01 e in the median, and by about 0.3 e at most, in perchlorates, where our DFT code's match a calculation with all the electrons."}, "notes": ["A Bader charge is not an oxidation state: in a salt it's usually smaller, and in an alloy it also counts how the atoms share the space.", "Our own script averages the atoms' charges, and gives any maximum of the density on a bond between two like atoms of a non-metal or metalloid to those atoms.", "The values leave out spin–orbit coupling.", "The remaining notes are on the crystal's structure and ground state.", "Without spin–orbit coupling, the gap in r²SCAN+rVV10 of a compound of Pb, Bi or Po can be far wider than the real one, as it is in PbTe and Bi₂Te₃.", "With spin–orbit coupling a gap in r²SCAN+rVV10 is usually too narrow, so it needn't be nearer the real one than the gap without."], "values": {"mean_charges_e": {"Ca": 1.41, "Bi": -2.03, "O": -1.56}, "mean_basin_volumes_Å3": {"Ca": 14.6, "Bi": 53.8, "O": 16.7}}, "structure": {"cell": {"a": 4.714, "c": 16.432}, "sites": [["Ca", "4c", 0, 0.5, 0], ["Ca", "4e", 0, 0, 0.1632], ["Bi", "4e", 0, 0, 0.3594], ["O", "2a", 0, 0, 0]], "relaxed_in": "r²SCAN+rVV10", "starting_structure": "a calculated one from the Open Quantum Materials Database"}, "ground_state": {"method": "r²SCAN+rVV10", "program": "our DFT code", "energy_above_hull_meV_per_atom": 0, "magnetic_order": "none"}, "notes_on_the_results": {"notes": ["The remaining notes are on the crystal's structure and ground state.", "The crystal's relaxation began in space group I4mm with 7 atoms in the primitive cell, and ended within 0.03 Å of the higher symmetry of space group I4/mmm."]}, "run_times": {"this_property": ["Our DFT code, r²SCAN+rVV10 single point with Bader charges (7 atoms, 243 k-points): 15 s on 4 vCPUs (AMD EPYC)."]}}